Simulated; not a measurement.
{"material": "amorphous SiO₂/largely crystalline HfO₂ with an oxide layer of 50% B and 50% Ra", "family": "dipole layers between amorphous silica and largely crystalline hafnia", "design": {"dopant": "Ra", "codopant": "B", "share": 50}, "added_cations_1e14_per_cm2": {"B": 3.63, "Ra": 3.63}, "method": "Learned potentials made this structure. NEP89 quenched the two films, and PET-MAD relaxed them, and then, with every mass set to 25 u, melted the middle of the stack at 5000 K, held it at 3200 K for 4.5 ps, cooled it to 1400 K in 9 ps and then to 100 K, and relaxed it. r²SCAN at 500 eV (PAW, Γ point, dipole correction) then relaxed it for up to 12 steps, towards 0.12 eV/Å. Atoms tagged 0 stayed where the potentials put them, and those tagged 2 moved as one body. The undoped stacks' and crystalline oxides' values were calculated beforehand in the DFT code, with the same PAW files. A threshold shift is the vacuum step of a blank, which is the same stack with a layer of HfO₂, less this stack's.", "check_against_measurements": "This method missed its check: for six elements, differences between mean shifts were 0.32 V off, where 0.25 was allowed and predicting no change gives 0.44. That supports a large change's direction, and not its size. The other quantities are unchecked. No measured shift was compared for B. No measured shift was compared for Ra.", "limits": "There is no silicon channel, gate metal or fixed charge, and the layer was put at the interface by hand. The potentials have no explicit long-range electrostatics. PET-MAD's energies favour large dipoles more than r²SCAN's do, so it probably exaggerates differences between layers. The slab's free faces can set its gap. The melt's height is fixed by an assumed volume for each oxide, which the added thickness mostly repeats.", "note": "This is one small glass. Its step scatters from glass to glass by 0.6 to 1.2 V, depending on the layer, so only the mean of many is a prediction. A state's shares are as the DFT code divides it among the atoms, and another division would give other shares.", "zero_of_the_shifts": "The blank only adds HfO₂ to HfO₂, which should shift nothing, yet its vacuum step lies 0.26 ± 0.05 V from that of the stack with no layer, for an unknown cause. So the zero of these shifts is unsure by about that much, and those from the blank were mostly more negative than the measured ones.", "threshold_shift_of_all_cells_V": {"mean": -0.933, "standard_error": 0.08, "cells": 128, "mean_from_the_stack_with_no_layer": -0.669}, "r2SCAN": {"vacuum_step_hafnia_less_silica_eV": -0.068, "slab_gap_eV": 4.141, "highest_filled_state_shares": {"O": 0.95, "Si": 0.0, "Hf": 0.05, "Ra": 0.0, "B": 0.0}, "lowest_empty_state_shares": {"O": 0.68, "Si": 0.19, "Hf": 0.04, "Ra": 0.04, "B": 0.04}, "threshold_shift_V": -1.36, "largest_force_left_eV_per_angstrom": 0.071, "dopants": {"B": {"effective_coordination_number": 2.67, "oxygen_bond_angstrom": 1.345, "share_of_its_oxygens_on_Si": 0.55, "share_of_its_oxygens_on_Hf": 0.27}, "Ra": {"effective_coordination_number": 5.17, "oxygen_bond_angstrom": 2.766, "share_of_its_oxygens_on_Si": 0.17, "share_of_its_oxygens_on_Hf": 0.78}}, "Si_O_Si_bridges": 44, "oxygens_on_one_Si": 8, "O_O_bonds": 0}, "structure_from_the_learned_potentials": {"cell_angstrom": [10.5, 10.5, 30.0], "elements": "O Si Si Si O O O Si O O O Si Si O Si O Si Si Si O Si O O Si O O O Si Si O O O O O Si O O Si O O Si O O O O Si O O Si O O O O Si O Si O O O Si Si O O Si O O O O O O O O O O O O O O O Hf O O O Hf O O O Hf O O Hf O Hf O O O O Hf O O O Hf O O Hf O O Hf Hf Hf O O O Hf O Hf O O O O O Hf Hf Hf Hf O O O Hf Hf O O Hf O O O Hf Hf Hf O Hf O O O Ra O O Ra O B O O Ra O O B Ra O B O O B", "tags": "001111000001101110010001101001100011101001111100110101001111100011011110122121111112121212212111211222211221211221212212121221111222122211212221111111111111111111", "positions_angstrom": [[3.377, 3.662, 6.15], [4.443, 4.417, 7.134], [7.112, 6.541, 9.316], [1.849, 10.16, 13.117], [6.998, 7.658, 12.374], [1.392, 6.24, 11.798], [4.053, 10.207, 8.599], [3.452, 9.07, 7.596], [10.32, 10.194, 5.964], [0.429, 7.787, 7.247], [9.6, 4.135, 7.462], [5.671, 7.235, 11.528], [4.927, 9.975, 10.039], [0.727, 4.237, 5.507], [4.596, 0.477, 12.997], [4.455, 0.307, 11.381], [0.704, 7.666, 11.55], [1.226, 7.245, 8.596], [0.24, 4.218, 8.58], [0.386, 5.284, 14.757], [5.361, 7.169, 7.079], [0.87, 9.965, 8.419], [9.397, 2.346, 5.473], [8.283, 8.204, 11.539], [0.615, 1.392, 10.25], [4.699, 8.564, 6.692], [8.241, 1.834, 10.272], [9.644, 3.925, 5.875], [10.428, 0.563, 9.094], [1.595, 8.826, 12.265], [9.116, 10.168, 9.396], [4.219, 6.012, 7.012], [7.773, 5.666, 8.106], [6.551, 6.678, 6.087], [1.766, 2.096, 11.124], [5.553, 3.102, 10.725], [9.98, 3.837, 9.968], [0.819, 9.331, 6.919], [1.063, 3.072, 14.539], [2.749, 7.837, 8.434], [1.814, 3.294, 6.353], [8.188, 7.518, 10.046], [1.888, 1.085, 12.364], [3.388, 10.073, 13.71], [5.984, 10.408, 13.619], [2.246, 4.903, 12.012], [6.019, 4.172, 6.742], [0.948, 5.666, 8.692], [7.884, 0.258, 10.243], [6.413, 10.493, 9.64], [9.992, 1.498, 7.841], [9.707, 7.79, 12.172], [1.41, 1.772, 5.943], [4.116, 3.563, 10.184], [2.364, 9.515, 6.468], [7.235, 5.285, 6.597], [4.62, 6.764, 12.725], [3.112, 2.292, 10.289], [0.642, 7.878, 9.972], [9.044, 3.037, 11.036], [6.506, 3.253, 12.017], [4.112, 3.984, 8.659], [5.928, 7.349, 8.607], [10.37, 1.303, 6.259], [6.17, 5.998, 10.585], [9.712, 2.414, 12.367], [1.483, 3.366, 7.951], [8.051, 9.824, 11.578], [4.979, 8.457, 10.716], [7.86, 4.027, 11.567], [3.568, 4.81, 11.1], [8.346, 4.826, 5.48], [9.549, 2.226, 15.884], [3.416, 5.338, 22.709], [10.415, 0.087, 22.706], [0.119, 1.862, 18.624], [6.914, 7.865, 22.519], [5.445, 3.631, 19.947], [5.469, 8.8, 19.515], [3.57, 7.854, 20.309], [7.115, 6.44, 18.787], [8.696, 1.392, 20.9], [3.146, 6.971, 18.514], [10.416, 3.864, 24.095], [1.659, 1.782, 20.807], [8.664, 2.57, 24.466], [8.69, 6.538, 20.903], [1.665, 1.2, 22.989], [3.151, 9.734, 19.744], [5.164, 7.822, 24.474], [3.416, 3.862, 24.092], [1.425, 10.364, 17.199], [5.167, 1.199, 22.989], [10.374, 6.916, 18.719], [0.398, 9.741, 19.86], [4.421, 10.173, 16.98], [3.414, 2.611, 22.506], [10.335, 4.052, 16.279], [6.652, 1.134, 18.67], [1.669, 5.01, 24.526], [3.415, 0.084, 22.703], [8.665, 6.456, 23.006], [1.664, 2.57, 24.46], [8.298, 3.609, 19.675], [10.191, 8.051, 20.408], [8.666, 10.266, 24.523], [10.416, 5.34, 22.713], [6.91, 7.68, 20.339], [10.414, 9.119, 24.102], [10.006, 1.53, 14.103], [1.458, 4.553, 17.278], [5.165, 2.569, 24.461], [10.408, 2.615, 22.508], [8.838, 5.442, 19.048], [5.166, 5.009, 24.524], [1.645, 0.479, 19.043], [10.406, 7.866, 22.52], [8.663, 7.823, 24.481], [1.401, 3.574, 11.653], [6.914, 2.613, 22.506], [8.41, 8.914, 19.885], [8.665, 1.203, 22.992], [4.897, 0.091, 18.789], [5.168, 6.451, 23.002], [6.917, 3.862, 24.094], [6.912, 1.769, 12.56], [5.115, 1.227, 20.872], [1.679, 6.972, 20.767], [3.653, 2.788, 20.43], [3.415, 9.118, 24.098], [6.917, 5.338, 22.711], [1.666, 10.265, 24.52], [10.208, 2.677, 20.368], [5.164, 10.265, 24.521], [1.663, 7.823, 24.473], [8.667, 5.011, 24.527], [6.881, 2.284, 20.314], [1.603, 5.627, 18.992], [6.916, 9.117, 24.1], [2.936, 4.452, 19.76], [1.666, 6.452, 23.003], [6.916, 0.085, 22.706], [3.413, 7.863, 22.518], [0.115, 4.58, 19.906], [5.244, 4.993, 17.683], [8.239, 0.556, 14.14], [2.471, 4.816, 13.624], [2.958, 1.8, 16.082], [5.116, 6.683, 20.915], [7.099, 0.717, 13.448], [4.374, 2.007, 13.551], [4.731, 6.581, 15.236], [8.881, 0.005, 17.656], [5.746, 3.966, 13.264], [4.914, 3.395, 15.431], [4.732, 6.606, 14.003], [2.639, 8.304, 16.268], [3.45, 1.692, 18.721], [5.028, 3.154, 14.144], [0.752, 10.413, 14.271], [8.85, 4.921, 17.127], [1.298, 4.412, 14.266]]}, "structure_after_r2SCAN": {"cell_angstrom": [10.5, 10.5, 30.0], "elements": "O Si Si Si O O O Si O O O Si Si O Si O Si Si Si O Si O O Si O O O Si Si O O O O O Si O O Si O O Si O O O O Si O O Si O O O O Si O Si O O O Si Si O O Si O O O O O O O O O O O O O O O Hf O O O Hf O O O Hf O O Hf O Hf O O O O Hf O O O Hf O O Hf O O Hf Hf Hf O O O Hf O Hf O O O O O Hf Hf Hf Hf O O O Hf Hf O O Hf O O O Hf Hf Hf O Hf O O O Ra O O Ra O B O O Ra O O B Ra O B O O B", "tags": "001111000001101110010001101001100011101001111100110101001111100011011110122121111112121212212111211222211221211221212212121221111222122211212221111111111111111111", "positions_angstrom": [[3.377, 3.662, 6.15], [4.443, 4.417, 7.134], [7.105, 6.534, 9.325], [1.891, 10.109, 13.129], [6.995, 7.645, 12.377], [1.33, 6.188, 11.821], [4.053, 10.207, 8.599], [3.452, 9.07, 7.596], [10.32, 10.194, 5.964], [0.429, 7.787, 7.247], [9.6, 4.135, 7.462], [5.661, 7.23, 11.546], [4.94, 9.979, 10.043], [0.727, 4.237, 5.507], [4.606, 0.456, 13.005], [4.484, 0.304, 11.377], [0.699, 7.638, 11.564], [1.226, 7.245, 8.596], [0.24, 4.218, 8.58], [0.506, 5.211, 15.002], [5.361, 7.169, 7.079], [0.87, 9.965, 8.419], [9.397, 2.346, 5.473], [8.274, 8.197, 11.542], [0.624, 1.403, 10.225], [4.699, 8.564, 6.692], [8.269, 1.833, 10.284], [9.644, 3.925, 5.875], [10.428, 0.563, 9.094], [1.607, 8.781, 12.267], [9.118, 10.169, 9.388], [4.219, 6.012, 7.012], [7.773, 5.666, 8.106], [6.551, 6.678, 6.087], [1.779, 2.064, 11.127], [5.546, 3.156, 10.761], [9.971, 3.836, 9.971], [0.819, 9.331, 6.919], [1.103, 2.99, 14.574], [2.749, 7.837, 8.434], [1.814, 3.294, 6.353], [8.18, 7.514, 10.044], [1.918, 0.987, 12.296], [3.426, 10.01, 13.696], [6.003, 10.397, 13.628], [2.207, 4.863, 12.049], [6.019, 4.172, 6.742], [0.948, 5.666, 8.692], [7.889, 0.266, 10.242], [6.422, 10.5, 9.623], [9.992, 1.498, 7.841], [9.698, 7.784, 12.168], [1.41, 1.772, 5.943], [4.106, 3.579, 10.201], [2.364, 9.515, 6.468], [7.235, 5.285, 6.597], [4.603, 6.756, 12.714], [3.121, 2.293, 10.283], [0.655, 7.862, 9.98], [9.055, 3.031, 11.087], [6.49, 3.249, 12.076], [4.112, 3.984, 8.659], [5.928, 7.349, 8.607], [10.37, 1.303, 6.259], [6.16, 5.998, 10.587], [9.732, 2.402, 12.406], [1.483, 3.366, 7.951], [8.041, 9.812, 11.561], [4.996, 8.455, 10.709], [7.857, 4.013, 11.62], [3.516, 4.816, 11.098], [8.346, 4.826, 5.48], [9.588, 2.1, 15.954], [3.134, 5.028, 22.982], [10.133, -0.223, 22.979], [-0.166, 1.561, 18.909], [6.633, 7.556, 22.792], [5.15, 3.282, 20.142], [5.186, 8.491, 19.86], [3.306, 7.567, 20.594], [6.83, 6.061, 19.041], [8.414, 1.084, 21.172], [2.89, 6.652, 18.822], [10.134, 3.554, 24.367], [1.379, 1.432, 21.073], [8.382, 2.261, 24.739], [8.415, 6.198, 21.16], [1.384, 0.891, 23.261], [2.856, 9.416, 19.954], [4.883, 7.513, 24.747], [3.134, 3.553, 24.364], [1.214, 10.176, 17.372], [4.886, 0.89, 23.261], [10.114, 6.592, 19.013], [0.115, 9.384, 19.944], [4.27, 9.823, 17.262], [3.132, 2.302, 22.778], [10.324, 3.912, 16.447], [6.394, 0.796, 18.96], [1.388, 4.701, 24.798], [3.134, -0.225, 22.976], [8.384, 6.146, 23.279], [1.383, 2.26, 24.732], [8.03, 3.278, 19.895], [9.896, 7.758, 20.662], [8.384, 9.957, 24.795], [10.135, 5.03, 22.986], [6.632, 7.308, 20.596], [10.133, 8.81, 24.374], [10.055, 1.492, 14.175], [1.367, 4.252, 17.588], [4.884, 2.259, 24.733], [10.126, 2.306, 22.78], [8.581, 5.109, 19.276], [4.884, 4.7, 24.797], [1.378, 0.204, 19.24], [10.125, 7.557, 22.792], [8.381, 7.514, 24.754], [1.393, 3.526, 11.667], [6.632, 2.304, 22.779], [8.111, 8.571, 20.148], [8.383, 0.894, 23.264], [4.639, -0.229, 19.087], [4.886, 6.142, 23.275], [6.635, 3.553, 24.367], [6.893, 1.741, 12.529], [4.84, 0.914, 21.15], [1.405, 6.667, 21.063], [3.373, 2.451, 20.686], [3.134, 8.809, 24.37], [6.636, 5.029, 22.984], [1.385, 9.956, 24.792], [9.925, 2.36, 20.64], [4.883, 9.956, 24.793], [1.381, 7.514, 24.746], [8.386, 4.702, 24.799], [6.604, 1.977, 20.562], [1.343, 5.326, 19.342], [6.634, 8.808, 24.373], [2.641, 4.151, 20.156], [1.384, 6.143, 23.275], [6.635, -0.224, 22.979], [3.132, 7.554, 22.79], [-0.166, 4.259, 20.182], [4.82, 4.759, 17.971], [8.271, 0.557, 14.091], [2.458, 4.77, 13.644], [2.958, 1.418, 16.192], [4.833, 6.354, 21.188], [7.117, 0.708, 13.439], [4.338, 1.967, 13.539], [4.486, 6.593, 15.228], [8.646, -0.246, 17.972], [5.729, 3.913, 13.346], [4.744, 3.338, 15.477], [4.591, 6.614, 14.005], [2.411, 8.062, 16.605], [3.193, 1.384, 18.947], [4.942, 3.108, 14.206], [0.819, 10.383, 14.292], [8.827, 4.683, 17.339], [1.345, 4.338, 14.39]]}, "run_times": ["melt and quench of 2 cells with the learned potential PET-MAD, 64 runs (162 atoms): 3,363 to 5,382 s each on 4 vCPUs (AMD EPYC).", "r²SCAN relaxation, 128 runs (162 atoms): 277 to 1,927 s each on 16 vCPUs (AMD EPYC, Intel Xeon).", "HSE06 single point, 4 runs (162 atoms): 402 to 919 s each on 16 vCPUs (AMD EPYC, Intel Xeon)."]}